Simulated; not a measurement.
{"formula": "MnFe2O4", "space_group": "Fd-3m", "property": "an error bar on a formation energy", "method": {"name": "BEEF-vdW's ensemble, starting from the crystal as relaxed in r²SCAN+U (U = 1.7 eV on Mn and 2.5 eV on Fe)", "program": "VASP 6.6.1", "settings": {"compare": "elements"}, "run_in": "BEEF-vdW", "as_run": ["Energies in BEEF-vdW, by VASP. Each spread is one standard deviation over its ensemble of functionals, with the structures and densities held.", "The crystal was relaxed again in BEEF-vdW, from its ground state's magnetic order, and its volume stayed as it was."], "by_quantity": ["formation energy: BEEF-vdW, with its ensemble's spread"], "in_general": "The crystal, its elements and competing phases are relaxed in BEEF-vdW, a trained functional with an ensemble of variants (Wellendorff et al., 2012). Of our 124 nonmagnetic compounds, 65% had a measured enthalpy within one spread. BEEF-vdW's formation enthalpies were 0.18 eV per atom too shallow for insulators, 0.12 for carbides, nitrides and borides, and about right for intermetallics. The spread misses errors that all variants share, as in NiO. VASP gives the energies, their parts, forces and stresses, and ASE makes the ensemble's members from the parts. Our own scripts step the structures to their minima, take differences between phases, and work out the members' spread and shares.", "caveats": ["It is calculated as a normal spinel, with all the Mn on the tetrahedral sites. Real samples are partly inverted."]}, "notes": ["Energies in BEEF-vdW, by VASP. Each spread is one standard deviation over its ensemble of functionals, with the structures and densities held.", "It wasn't set against any competing phase.", "All the ensemble's functionals are GGAs, so its spread leaves out what a U or exact exchange would do to d or f electrons with moments. Our 124 test compounds had no moments."], "values": {"formation_energy_in_BEEF-vdW_in_eV_per_atom": -1.428, "spread_of_the_formation_energy_over_BEEF-vdW's_ensemble_in_eV_per_atom": 0.264}, "structure": {"origin_choice": 2, "cell": {"a": 8.532}, "sites": [["Mn", "8a", 0.125, 0.125, 0.125], ["Fe", "16d", 0.5, 0.5, 0.5], ["O", "32e", 0.2613, 0.2613, 0.2613]], "relaxed_in": "r²SCAN+U (U = 1.7 eV on Mn and 2.5 eV on Fe)", "starting_structure": "a measured one from the Crystallography Open Database"}, "notes_on_the_results": {"notes": ["The crystal was relaxed again in BEEF-vdW, from its ground state's magnetic order, and its volume stayed as it was.", "Formation energy: −1.428 eV per atom, with a spread of 0.264, from α-Mn (space group I-43m, taken as ferrimagnetic, unlike the real metal), ferromagnetic bcc Fe (space group Im-3m) and O₂ molecules.", "BEEF-vdW is run without the Hubbard U that the ground state had on Mn and Fe, so a partly filled shell's gap may shrink or close."], "on_the_method": {"uncertainty_of_the_calculation": {"formation energy": "0.26 eV per atom"}}}, "run_times": {"this_calculation": ["VASP, BEEF-vdW single point, 2 runs (14 atoms, spin-polarised): 68 s (3×3×3 k-mesh, light settings) and 3.7 min (7×7×7 k-mesh) on 16 vCPUs (AMD EPYC).", "The learned potential PET-OMat, finite-difference Hessian to precondition DFT's relaxation (14 atoms): 9 s on 4 vCPUs (AMD EPYC).", "VASP, BEEF-vdW relaxation (14 atoms, 5×5×5 k-mesh, spin-polarised, 5 steps): 6.0 min on 16 vCPUs (AMD EPYC).", "VASP, BEEF-vdW single point with its error ensemble, 3 runs (spin-polarised): from 33 s (1 atom, 21×21×21 k-mesh) to 4.4 min (2 atoms, 1 k-point) on 16 vCPUs (AMD EPYC), summing to 7.5 min.", "VASP, BEEF-vdW single point with its error ensemble (29 atoms, 6×6×6 k-mesh, spin-polarised): 30 min on 32 vCPUs (AMD EPYC).", "Together these used 21 vCPU-hours."]}}